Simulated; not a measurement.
{"formula": "TaV2", "space_group": "Fd-3m", "property": "electron–phonon coupling and superconductivity", "method": {"name": "Harmonic phonons and their coupling to the electrons by linear response in PBEsol, with spin–orbit coupling, and then the isotropic Eliashberg equations, with an assumed μ* of 0.13, the conventional value (arXiv:cond-mat/9604124), which we take at the phonons' root mean square energy", "program": "dft", "known_error": "In our tests on 11 heavy superconductors it gave 0.4 to 3.4 times the measured transition temperatures, and typically 0.8 times."}, "notes": ["The mesh of phonons stands for a supercell 12 Å wide. The electrons' smearing of 0.4 eV, with which the phonons were calculated, can hide a weak charge-density wave. For the sums over the Fermi surface, the phonons and their coupling were interpolated onto a much denser mesh.", "In our test, V and two compounds of Ni got three to five times their measured transitions, and other crystals that are rich in V, Cr or Ni may too.", "Our own script gets the gap at 0 K, which is Δ and not 2Δ, from the isotropic transition by Mitrović's fit, the coherence length from that gap, and the penetration depth from λ and the plasma energy, as means over directions for a crystal without defects.", "It's in PBEsol since we don't run r²SCAN's linear response with spin–orbit coupling.", "The remaining notes are on the crystal's structure and ground state.", "A real form can lie above another if it is made at high pressure or temperature. DFT can also misrank two forms, as r²SCAN puts rutile above anatase, and hcp Co above bcc."], "caution": "Some of these results are doubtful; see the notes after them.", "structure": {"origin_choice": 2, "cell": {"a": 7.099}, "sites": [["Ta", "8a", 0.125, 0.125, 0.125], ["V", "16d", 0.5, 0.5, 0.5]], "relaxed_in": "r²SCAN", "starting_structure": "a measured one from the Crystallography Open Database"}, "values": {"electron_phonon_coupling_lambda": 0.67, "lambda_by_the_element_that_moves": {"Ta": 0.2, "V": 0.47}, "three_lowest_branches_share_of_lambda_percent": 21, "most_strongly_coupled_share_of_the_zone_that_gives_half_of_lambda_percent": 47, "superconducting_temperature_K": 5.1, "superconducting_temperature_at_other_mu_star_K": {"0.10": 7.1, "0.16": 3.4}, "superconducting_temperature_anisotropic_K": 5.6, "superconducting_temperature_by_mcmillans_formula_K": 5.6, "superconducting_temperature_by_allen_and_dynes_formula_K": 5.8, "superconducting_gap_meV": 0.78, "gap_spread_percent": 40, "london_penetration_depth_nm": 78, "coherence_length_nm": 31, "sommerfeld_coefficient_with_phonon_enhancement_mJ_per_K2_per_mol_of_formula_units": 18, "states_of_both_spins_at_fermi_level_per_eV_per_atom": 1.54, "plasma_energy_eV": 3.3, "root_mean_square_fermi_speed_1e6_m_per_s": 0.2, "coupling_weighted_logarithmic_mean_phonon_energy_meV": 21, "coupling_weighted_root_mean_square_phonon_energy_meV": 25, "lambda_times_mean_square_phonon_energy_meV2": 420, "phonon_energy_below_which_half_of_lambda_lies_meV": 26, "highest_phonon_energy_meV": 46}, "measured": ["Measured: superconducting temperature 3.6 K (C-15)."], "ground_state": {"method": "r²SCAN", "program": "dft", "energy_above_hull_meV_per_atom": 15, "magnetic_order": "none"}, "notes_on_the_results": {"notes": ["The values aren't for the structure given, but for the one to which it relaxes again in PBEsol without spin–orbit coupling, where its volume is 2.0% smaller.", "The anisotropic transition temperature is from equations that let the gap vary over the Fermi surface, and follow the density of states away from the Fermi level. At a quarter of that temperature, the middle 90% of the states at the Fermi level have gaps of 0.73 to 1.08 meV, a spread of 40% of their mean.", "With an eighth of the points on the mesh for the Fermi surface, λ comes out 1% higher, and the transition 0.3 K higher. The full mesh's density of states is within 3% of the converged one. The phonons' own mesh wasn't refined. At q = (0.5, 0.5, 0.5) in the reciprocal axes of the cell that is given, where a distortion would double the primitive cell, the phonons are merely interpolated, so an instability there could be missed.", "The Fermi level lies on a narrow peak, where the density of states is 25% above its mean over about 0.2 eV either way. The smeared phonons don't feel that peak, and scattering would wash it out, so λ may be too high. Spin fluctuations are left out, and if they are strong here they would lower the transition, or remove it.", "The remaining notes are on the crystal's structure and ground state.", "The crystal lies 15 meV per atom above another structure of this formula, one built by analogy in space group P6_3/mmc."]}, "run_times": {"this_property": ["PBEsol single point, 2 runs (6 atoms): 3 s (5×5×5 k-mesh) and 6 s (1,024 k-points) on 4 vCPUs (AMD EPYC).", "PBEsol relaxation (6 atoms, 432 k-points, 5 steps): 6 s on 4 vCPUs (AMD EPYC).", "PBEsol+SOC DFPT electron–phonon coupling with its ground state, Boltzmann resistivity and Eliashberg equations (6 atoms, 432 k-points, 16-point q-mesh, 8,192-point fine k- and q-mesh): 15 min on 60 vCPUs (AMD EPYC).", "Together these used 15 vCPU-hours."]}}